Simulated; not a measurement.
{"formula": "Y2VPd9", "space_group": "P4/mmm", "property": "relaxed structure and formation energy", "method": {"name": "r²SCAN", "program": "dft", "known_error": "On magnetic metals in our tests, it missed measured formation enthalpies by 0.08 eV per atom and volumes by 2% on average. Its competing phases and elements may have used any of our builds. Put on one zero, their energies agreed within 0.13 meV per atom in nine of ten, but about one magnetic run in fifty ended in another state."}, "notes": ["A learned potential took the relaxation's first steps, and DFT finished it. No distortion of lower symmetry was looked for, except any that an order of spins or orbitals brings, so the crystal may be unstable against one.", "The hull is built from a list of measured and predicted phases of these elements, in the same method. Most of those were relaxed by a learned potential and then loosely by DFT, which in a few left the potential's cell as it was.", "In our tests the cohesive energies of 22 transition metals missed by 0.4 eV per atom on average, and a compound carries its elements' errors in proportion.", "The states at the Fermi level are averaged over about 0.1 eV.", "A label such as Pd1 counts that element's sites, in the structure's order.", "The formation energy is relative to hcp Y (ferromagnetic in r²SCAN, unlike the real metal; the moments lower that metal by about 40 meV per Y atom), bcc V and fcc Pd (ferromagnetic in r²SCAN, unlike the real metal; the moments lower that metal by about 10 meV per Pd atom).", "Our list of phases has no other structure of this formula, so none was compared.", "r²SCAN can give a metal moments that are too large, or that the real one lacks, and can choose the wrong order."], "values": {"formation_energy_eV_per_atom": -0.672, "energy_above_hull_meV_per_atom": 9, "cohesive_energy_eV_per_atom": 4.82, "band_gap_eV": 0.0, "states_at_fermi_level_per_eV_per_atom": 0.36, "unenhanced_sommerfeld_coefficient_mJ_per_K2_per_mol_of_atoms": 0.84, "density_g_per_cm3": 10.09, "volume_Å3_per_atom": 16.27, "magnetic_order": "antiferromagnetic", "kind_of_order_is_decided_in_this_method": true, "net_moment_μB_per_formula_unit": 0.0, "dimensions_of_bonding": 3, "is_polar": false, "nearest_neighbours_Å": {"Pd–Pd": 2.71, "V–Pd": 2.71, "Y–Pd": 2.85}, "neighbours": {"Y": "12 Pd (4 at 2.85, 4 at 2.88 and 4 at 2.94 Å) [cuboctahedron]", "V": "12 Pd (8 at 2.71 and 4 at 2.85 Å) [cuboctahedron]", "Pd1": "8 Pd at 2.71 Å and 4 V at 2.85 Å [cuboctahedron]", "Pd2": "8 Pd (4 at 2.85 and 4 at 2.91 Å) and 4 Y at 2.88 Å [cuboctahedron]", "Pd3": "4 Y at 2.85 Å and 8 Pd at 2.91 Å [cuboctahedron]", "Pd4": "2 V at 2.71 Å, 8 Pd (2 at 2.71, 4 at 2.85 and 2 at 2.91 Å) and 2 Y at 2.94 Å [cuboctahedron]"}, "shortest_distances_of_other_pairs_Å": {"Y–V": 3.96}, "lowest_mixture_of_other_formulas": [{"formula": "YPd3", "space_group": "Pm-3m", "share_of_atoms": 0.667, "formation_energy_eV_per_atom": -0.883, "structure_is_from": "the Materials Project"}, {"formula": "VPd3", "space_group": "I4/mmm", "share_of_atoms": 0.333, "formation_energy_eV_per_atom": -0.278, "structure_is_from": "the Materials Project"}], "energy_above_that_mixture_meV_per_atom": 9}, "structure": {"cell": {"a": 4.024, "c": 12.055}, "sites": [["Y", "2g", 0, 0, 0.3285], ["V", "1a", 0, 0, 0], ["Pd", "1c", 0.5, 0.5, 0], ["Pd", "2e", 0, 0.5, 0.5], ["Pd", "2h", 0.5, 0.5, 0.3256], ["Pd", "4i", 0, 0.5, 0.1509]], "relaxed_in": "r²SCAN", "before_relaxation": {"source": "a guess, made by putting other elements into a known structure and scaling its cell", "space_group": "P4/mmm", "cell": {"a": 4.039, "c": 12.161}, "sites": [["Y", "2g", 0, 0, 0.3333], ["V", "1a", 0, 0, 0], ["Pd", "1c", 0.5, 0.5, 0], ["Pd", "2e", 0, 0.5, 0.5], ["Pd", "2h", 0.5, 0.5, 0.3259], ["Pd", "4i", 0, 0.5, 0.1525]]}}, "run_times": {"relaxation_and_ground_state": ["The learned potential PET-OMat, first guess at the structure, which DFT may not use (12 atoms): 9 s on 4 vCPUs (AMD EPYC).", "r²SCAN single point, 3 runs (12 atoms): from 8 s (144 k-points, light settings) to 23 s (144 k-points, spin-polarised, light settings) on 4 vCPUs (AMD EPYC), summing to 41 s.", "r²SCAN single point, 7 runs (spin-polarised): from 12 s (24 atoms, 72 k-points, light settings) to 37 s (24 atoms, 243 k-points) on 16 vCPUs (AMD EPYC), summing to 2.3 min.", "r²SCAN relaxation (12 atoms, 243 k-points, spin-polarised, 5 steps): 22 s on 16 vCPUs (AMD EPYC).", "r²SCAN single point (24 atoms, 243 k-points, spin-polarised): 5.0 min on 32 vCPUs (Intel Xeon).", "r²SCAN single point with band energies (24 atoms, 243 k-points, bands at 60 k-points, spin-polarised): 44 s on 16 vCPUs (AMD EPYC).", "Together these used 3.7 vCPU-hours."]}}